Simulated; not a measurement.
{"formula": "CuSbSe", "space_group": "Pnma", "property": "surface energy and work function", "of": {"face": "(0 0 1)", "termination": "SbSe, with Cu at 0.57 Å beneath it as cut"}, "method": {"name": "r²SCAN on a slab", "program": "dft", "known_error": "In our r²SCAN tests, work functions were 0.2 eV too low on average and up to 0.7 (37 faces of 16 crystals), and five elements' mean surface energies within 21% of measurement; compounds' are untested."}, "notes": ["The surface stress is rough: in our test on one face of a metal, it went from 0.8 to 1.9 N/m with the mesh and the thickness.", "The cut breaks 3.9 Cu–Sb (2.57 Å), 3.9 Cu–Se (2.41 Å) and 3.9 Sb–Se (2.62 Å) bonds per nm², for the two new faces together.", "The slab is bare and stoichiometric. A learned potential (PET-OMat) chose its cut and starting positions, from which r²SCAN relaxed it, with its middle held. A reconstruction may have been missed, and no other thickness was tried.", "The values leave out spin–orbit coupling.", "The remaining notes are on the crystal's structure and ground state.", "r²SCAN puts Cu's and Ag's filled d levels too high, so such a compound's gap is typically 0.6 to 1.1 eV too narrow, and can close."], "caution": "Some of these results are doubtful; see the notes after them.", "structure": {"cell": {"a": 12.319, "b": 4.122, "c": 5.862}, "sites": [["Cu", "4c", 0.1805, 0.25, 0.0625], ["Sb", "4c", 0.0173, 0.25, 0.3347], ["Se", "4c", 0.3223, 0.25, 0.3449]], "relaxed_in": "r²SCAN", "starting_structure": "a guess, made by putting other elements into another crystal's structure, and relaxing or resizing it with learned potentials", "slab": {"atoms": 24, "thickness_A": 11.7, "surface_cell": {"a": 4.12, "b": 12.32, "gamma": 90.0}}}, "values": {"surface_energy_J_per_m2": 0.47, "work_function_eV": null, "tensile_surface_stress_averaged_over_directions_N_per_m": -0.2, "outer_atoms_move_out_from_slab_middle_A": {"Se": -0.15, "Sb": 0.05}}, "ground_state": {"method": "r²SCAN", "program": "dft", "energy_above_hull_meV_per_atom": 0, "magnetic_order": "none"}, "notes_on_the_results": {"notes": ["The crystal has next to no gap, but the slab has one of 0.21 eV, and its Fermi level is taken at the middle of that. So its levels are unreliable, and aren't given as values.", "Relaxing forms new Sb–Se bonds of 2.57 Å in place of severed ones."]}, "run_times": {"this_property": ["The learned potential PET-OMat, first guess at the structure, which DFT may not use (12 atoms): 6 s on 4 vCPUs (AMD EPYC).", "The learned potential PET-OMat, screening and relaxations of candidate slabs, 3 runs (at most 112 atoms): from 82 s (1 face) to 6.8 min (13 faces) on 16 vCPUs, summing to 9.6 min.", "r²SCAN relaxation in a fixed cell, 3 runs (cell with vacuum): from 20 s (12 atoms, 63 k-points, 6 steps) to 3.8 min (72 atoms, 15 k-points, 6 steps) on 16 vCPUs (AMD EPYC), summing to 5.0 min.", "r²SCAN single point, 6 runs: from 20 s (12 atoms, 140 k-points, cell with vacuum) to 3.5 min (72 atoms, 28 k-points, cell with vacuum) on 16 vCPUs (AMD EPYC), summing to 6.3 min.", "r²SCAN single point with band energies, 2 runs (cell with vacuum): 29 s (12 atoms, 140 k-points, bands at 33 k-points) and 69 s (24 atoms, 70 k-points, bands at 21 k-points) on 16 vCPUs (AMD EPYC).", "Together these used 6.0 vCPU-hours.", "These runs were for 3 cuts of its faces together."]}}